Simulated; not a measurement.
{"formula": "Nb2WMn", "space_group": "Fm-3m", "property": "magnetic ground state among collinear orders", "method": {"name": "r²SCAN", "program": "our DFT code", "known_error": "On metals of V to Ni other than oxides and halides in our tests, it told rightly whether a magnet has a net moment or is an antiferromagnet in 82 of 96, made strong magnets' net moments 14% too large on average, and gave moments to 13 of 22 that have no magnetic order. Its competing phases and elements may have used any of our builds. Put on one zero, their energies agreed within 0.13 meV per atom in nine of ten, but about one magnetic run in fifty ended in another state."}, "notes": ["The moments are spins alone, and a site's is that within a sphere whose radius is about 0.4 of its atom's shortest bond.", "The values with spin–orbit coupling rest on a further run, with no atom moved and the spins started along c. All the others leave it out.", "Plain r²SCAN's moments in the antiferromagnetic metals that we tested were about right where the measured ones are large, but 1 to 2 μB too high where those are about 2 μB or less. Plain r²SCAN also gives moments, small or large, to many metals that have no magnetic order."], "caution": "Some of these results are doubtful; see the notes after them.", "structure": {"cell": {"a": 6.365}, "sites": [["Nb", "8c", 0.25, 0.25, 0.25], ["W", "4a", 0, 0, 0], ["Mn", "4b", 0.5, 0.5, 0.5]], "relaxed_in": "r²SCAN", "starting_structure": "a calculated one from the Alexandria database"}, "values": {"magnetic_order": "antiferromagnetic", "kind_of_order_is_decided_in_this_method": true, "net_moment_μB_per_formula_unit": 0.0, "site_moments_μB": {"W": [0.08, -0.08], "Mn": [2.72, -2.72]}, "with_spin_orbit": {"sizes_of_spin_moments_μB": {"Mn": 2.69}}, "without_it_on_the_same_k_points": {"sizes_of_spin_moments_μB": {"Mn": 2.7}}, "list_of_orders": [{"order": "the ground state's order (spins opposed in 2/3 of the Mn–Mn pairs at 4.49 Å and none at 6.35 Å)", "energy_meV_per_magnetic_atom": -17.3}, {"order": "parallel spins", "energy_meV_per_magnetic_atom": 0}, {"order": "spins opposed in 2/3 of the Mn–Mn pairs at 4.49 Å and 1/3 at 6.35 Å", "energy_meV_per_magnetic_atom": 46}, {"order": "spins opposed in half of the Mn–Mn pairs at 4.49 Å and all at 6.35 Å (1.5 μB on Mn)", "energy_meV_per_magnetic_atom": 100}]}, "ground_state": {"method": "r²SCAN", "program": "our DFT code", "energy_above_hull_meV_per_atom": 97}, "repeats": [{"of": "relaxation and ground state", "report": ["VASP relaxed Nb₂WMn again in r²SCAN, from our DFT code's structure but with its own starting spins, with VASP's own PAW files and energies of the elements. Our DFT code's values are in brackets.", "It has space group Fm-3m, with a = 6.362 Å (6.365 Å).", "Formation energy: 0.057 eV per atom (0.054).", "Volume: 16.10 Å³ per atom (16.12).", "Gap: 0.00 eV (0.00).", "Net moment: 0.00 μB per formula unit (0.00).", "Largest site moment: 2.69 μB (2.72).", "Magnetism: antiferromagnetic, with no net moment. Spins are opposed in 2/3 of the Mn–Mn pairs at 4.50 Å and in none at 6.36 Å. The spins form alternating (100) layers, 3.2 Å apart. The moments within atomic spheres, whose radii are about 0.4 of each atom's shortest bond and so grow with it, are W ±0.08, Mn ±2.69 μB.", "This is the lowest state found from 11 collinear starts. On the structure relaxed from parallel spins, rougher runs with fewer k-points give the states these energies in meV per Mn, by the share of Mn–Mn pairs that are opposed: parallel (1.6 μB on Mn), 0; this order (2/3 at 4.47 Å and none at 6.32 Å), +12.1; 1/3 at 4.47 Å and 1/3 at 6.32 Å (2.1 μB on Mn), +35; 2/3 at 4.47 Å and 1/3 at 6.32 Å (2.0 μB on Mn), +50. With each relaxed and with the full k-points, this state lies 22 meV per Mn below parallel spins. The list leaves out further states, from +86 up."], "run_times": {"this_calculation": ["VASP, r²SCAN single point, 18 runs (light settings): from 34 s (4 atoms, 7×7×7 k-mesh) to 53 min (8 atoms, 256 k-points, spin-polarised) on 4 vCPUs (AMD EPYC), summing to 2.9 h.", "VASP, r²SCAN single point (8 atoms, 864 k-points, spin-polarised): 64 min on 16 vCPUs (AMD EPYC).", "The learned potential PET-OMat, finite-difference Hessian to precondition DFT's relaxation, 10 runs: from 9 s to 11 s (both of those: 4 atoms) on 4 vCPUs (AMD EPYC), summing to 1.7 min.", "VASP, r²SCAN relaxation, 3 runs (4 atoms, 7×7×7 k-mesh, spin-polarised): from 14 min (5 steps) to 22 min (6 steps) on 4 vCPUs (AMD EPYC), summing to 54 min.", "VASP, r²SCAN relaxation, 7 runs (spin-polarised): from 2.7 min (4 atoms, 12×12×12 k-mesh, 2 steps) to 21 min (8 atoms, 150 k-points, 3 steps) on 16 vCPUs, summing to 57 min.", "VASP, r²SCAN single point with band energies (8 atoms, 864 k-points, bands at 108 k-points, spin-polarised): 53 min on 16 vCPUs (AMD EPYC).", "Together these used 61 vCPU-hours."]}}], "notes_on_the_results": {"notes": ["By their coarse meshes of k-points, the list's energies can be several meV off.", "Spins are opposed in 2/3 of the Mn–Mn pairs at 4.50 Å and in none at 6.37 Å. The spins form alternating (100) layers, 3.2 Å apart.", "This is the lowest state found from ten collinear starts. The list's distances and energies, per Mn, are from rougher runs with fewer k-points, on the structure relaxed from parallel spins. With the two compared states relaxed and with the full k-points, this state lies 19.7 meV per Mn below parallel spins. The list leaves out the state without moments, which lies at +110."]}}